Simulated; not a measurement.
{"material": "amorphous Zr₀.₉Si₀.₁O₂ on monolayer MoS₂", "family": "amorphous insulators on monolayer channels", "design": {"channel": "MoS2", "host": "Zr", "guest": "Si", "share": 0.1, "nitrogen": 0}, "what": "one cell of amorphous Zr₀.₉Si₀.₁O₂", "formula": "Zr30O66Si3", "method": "Quenched from the melt with the learned potential PET-MAD, which also gave the vibrations, and relaxed with its cell in r²SCAN (our DFT code). The gap with vibrations is from one snapshot, so its difference from the gap at rest is noisy. A gap is at Γ. It passes over one filled level for every 20 anions, and up to as many empty ones that are spread over fewer than ten atoms. The optical permittivity is from r²SCAN in VASP.", "check_against_measurements": {"summary": "This method failed its check, against 20 barriers for holes by photoemission on MoS₂ and WS₂ of one or more layers. A change of insulator was 1.31 eV off (root mean square), where 0.5 was allowed and predicting no change gives 1.28. The values were 1.0 eV off, and the worst, one each of TiO₂ and ZnO, 2.5 eV. Three changes of channel on silica were 0.95 eV off, against 0.57. Six conduction edges by internal photoemission were from 0.4 eV too low to 1.4 eV too high. These figures are from before hydrogen was tethered to the anions in the melt. The channel's gap, which the barrier for electrons subtracts, is unchecked, as are the density, the permittivity and the bonds.", "properties": {}}, "caveats": ["By our own rule, a cell is partly crystallised if its cations' strongest Bragg peak is over half a perfect crystal's. Glassy ones have 0.15 to 0.4 of it, and some lie between.", "The hybrid's gaps of these glasses can miss those of real films by about 2 eV either way. Silica's is 9.9 eV against a measured 8.9 (Afanas'ev and Stesmans, 2000)."], "quench_ps": 14.1, "partly_crystallised": false, "density_g_cm3": 5.121, "optical_permittivity_zz": 4.469, "gap_ev": {"r2scan": 4.312, "hse06": 5.397, "dielectric_dependent_pbe0": 5.915, "dielectric_dependent_pbe0_with_vibrations": 5.496}, "cations": {"Si": {"anions_around": 4.0, "median_bond_angstrom": 1.628}, "Zr": {"anions_around": 6.567, "median_bond_angstrom": 2.127}}, "largest_force_left_ev_angstrom": 0.024, "structure_from_learned_potential": {"lattice_angstrom": [[10.824, 0.0, 0.0], [0.0, 10.824, 0.0], [0.0, 0.0, 10.824]], "sites_fractional": [["O", 0.3412, 0.9163, 0.0536], ["O", 0.1776, 0.5733, 0.8032], ["O", 0.027, 0.4434, 0.3373], ["Si", 0.822, 0.4144, 0.1559], ["Zr", 0.9412, 0.2861, 0.3968], ["O", 0.8866, 0.5466, 0.146], ["Zr", 0.1362, 0.9242, 0.4739], ["Zr", 0.6558, 0.2105, 0.6835], ["O", 0.7214, 0.3945, 0.7176], ["O", 0.6014, 0.3466, 0.4987], ["Zr", 0.7369, 0.1563, 0.001], ["O", 0.7466, 0.3769, 0.0303], ["O", 0.4793, 0.4569, 0.788], ["Zr", 0.1152, 0.3992, 0.8253], ["O", 0.8606, 0.4656, 0.5172], ["O", 0.8262, 0.6659, 0.3696], ["O", 0.3581, 0.5117, 0.4543], ["Zr", 0.9544, 0.0859, 0.7416], ["O", 0.4068, 0.1588, 0.0292], ["O", 0.8809, 0.0511, 0.0555], ["Zr", 0.5491, 0.7115, 0.6901], ["Zr", 0.0055, 0.6298, 0.4081], ["O", 0.9628, 0.9818, 0.3917], ["O", 0.0823, 0.0482, 0.6062], ["O", 0.1062, 0.8757, 0.07], ["O", 0.7381, 0.7397, 0.619], ["O", 0.0641, 0.1788, 0.2942], ["O", 0.4974, 0.3804, 0.2462], ["Zr", 0.2255, 0.1806, 0.6298], ["O", 0.3677, 0.6322, 0.6779], ["Zr", 0.1062, 0.2787, 0.1373], ["O", 0.1018, 0.6793, 0.2553], ["Zr", 0.188, 0.6966, 0.6532], ["O", 0.3577, 0.6396, 0.2461], ["Si", 0.7547, 0.8598, 0.7026], ["Zr", 0.621, 0.8211, 0.9438], ["Zr", 0.2114, 0.9646, 0.9134], ["O", 0.5069, 0.5311, 0.013], ["O", 0.7593, 0.7458, 0.0432], ["Zr", 0.9214, 0.8505, 0.9924], ["O", 0.0724, 0.222, 0.7731], ["O", 0.3075, 0.3981, 0.9649], ["Zr", 0.4921, 0.0303, 0.1282], ["Zr", 0.427, 0.6876, 0.4171], ["Zr", 0.0222, 0.0058, 0.2011], ["Zr", 0.2672, 0.7998, 0.1827], ["O", 0.6179, 0.0137, 0.9734], ["O", 0.2715, 0.3474, 0.7244], ["O", 0.7415, 0.4092, 0.2871], ["O", 0.7864, 0.1435, 0.8103], ["O", 0.4601, 0.7431, 0.8714], ["O", 0.5964, 0.2623, 0.8813], ["O", 0.6643, 0.6374, 0.8322], ["O", 0.9954, 0.688, 0.951], ["O", 0.9147, 0.2978, 0.1747], ["O", 0.5052, 0.8179, 0.534], ["Zr", 0.6985, 0.5382, 0.4295], ["Zr", 0.786, 0.0112, 0.4459], ["O", 0.8575, 0.2441, 0.5994], ["O", 0.9563, 0.4424, 0.7428], ["Zr", 0.5981, 0.2512, 0.3251], ["O", 0.0919, 0.2844, 0.5149], ["O", 0.0254, 0.972, 0.8637], ["O", 0.5598, 0.5748, 0.5511], ["O", 0.038, 0.7722, 0.538], ["O", 0.6397, 0.1659, 0.1579], ["O", 0.1339, 0.1194, 0.0633], ["O", 0.2361, 0.385, 0.2261], ["O", 0.3019, 0.0303, 0.524], ["O", 0.2152, 0.8334, 0.7808], ["O", 0.129, 0.5486, 0.5294], ["O", 0.4063, 0.8641, 0.3117], ["O", 0.6104, 0.8877, 0.7465], ["O", 0.0646, 0.4164, 0.0079], ["O", 0.4742, 0.1073, 0.3093], ["O", 0.8085, 0.8596, 0.8424], ["O", 0.6197, 0.0833, 0.5336], ["Zr", 0.4424, 0.4123, 0.5968], ["Zr", 0.2044, 0.4081, 0.4202], ["O", 0.8298, 0.9689, 0.6292], ["O", 0.7847, 0.1784, 0.3672], ["O", 0.1745, 0.9317, 0.2904], ["O", 0.8962, 0.8581, 0.1905], ["Zr", 0.4025, 0.2553, 0.8723], ["O", 0.5977, 0.6503, 0.318], ["Zr", 0.7226, 0.7736, 0.227], ["Zr", 0.3544, 0.5874, 0.8784], ["Zr", 0.4656, 0.9816, 0.4524], ["Si", 0.8568, 0.3908, 0.6488], ["O", 0.5709, 0.8469, 0.1267], ["O", 0.2646, 0.7734, 0.4926], ["O", 0.4733, 0.2311, 0.6839], ["O", 0.3274, 0.2868, 0.4998], ["Zr", 0.3849, 0.4804, 0.1477], ["O", 0.6754, 0.9149, 0.345], ["O", 0.2531, 0.6347, 0.0437], ["Zr", 0.0601, 0.5943, 0.0827], ["Zr", 0.6407, 0.4671, 0.8929], ["O", 0.2882, 0.1054, 0.8077]]}, "structure_after_r2scan": {"lattice_angstrom": [[11.1, 0.029, 0.039], [0.029, 10.516, -0.261], [0.039, -0.261, 10.776]], "sites_fractional": [["O", 0.3393, 0.9293, 0.0584], ["O", 0.1791, 0.5738, 0.8022], ["O", 0.0278, 0.4269, 0.3307], ["Si", 0.8206, 0.4295, 0.1598], ["Zr", 0.9378, 0.2861, 0.4181], ["O", 0.8996, 0.5581, 0.1659], ["Zr", 0.1406, 0.9145, 0.4689], ["Zr", 0.6519, 0.2124, 0.686], ["O", 0.7266, 0.4009, 0.7246], ["O", 0.5968, 0.333, 0.5146], ["Zr", 0.7518, 0.1656, 0.0052], ["O", 0.7273, 0.4206, 0.0443], ["O", 0.4742, 0.4528, 0.7874], ["Zr", 0.1175, 0.4009, 0.8316], ["O", 0.8635, 0.4673, 0.5264], ["O", 0.8338, 0.6863, 0.3778], ["O", 0.3537, 0.504, 0.4502], ["Zr", 0.9546, 0.0804, 0.7411], ["O", 0.4175, 0.1764, 0.0339], ["O", 0.879, 0.0441, 0.055], ["Zr", 0.5323, 0.7173, 0.6881], ["Zr", 0.007, 0.6238, 0.4003], ["O", 0.9658, 0.9718, 0.391], ["O", 0.0856, 0.0363, 0.6089], ["O", 0.1033, 0.8599, 0.067], ["O", 0.7279, 0.7243, 0.6046], ["O", 0.0327, 0.1789, 0.2839], ["O", 0.5021, 0.3867, 0.2477], ["Zr", 0.2244, 0.1726, 0.6333], ["O", 0.3635, 0.6257, 0.6788], ["Zr", 0.0871, 0.2815, 0.1391], ["O", 0.1098, 0.6861, 0.2652], ["Zr", 0.1854, 0.6902, 0.6505], ["O", 0.3621, 0.6346, 0.2396], ["Si", 0.7525, 0.8507, 0.6934], ["Zr", 0.6207, 0.8217, 0.9394], ["Zr", 0.2068, 0.9674, 0.9201], ["O", 0.4949, 0.5411, 0.0126], ["O", 0.7538, 0.7375, 0.0323], ["Zr", 0.9158, 0.8466, 0.9799], ["O", 0.0723, 0.2187, 0.7788], ["O", 0.3059, 0.4019, 0.9614], ["Zr", 0.5022, 0.0434, 0.1239], ["Zr", 0.4269, 0.6807, 0.4121], ["Zr", 0.0195, 0.9942, 0.2025], ["Zr", 0.277, 0.8052, 0.1812], ["O", 0.6265, 0.0192, 0.9734], ["O", 0.2708, 0.3442, 0.7256], ["O", 0.7554, 0.4184, 0.2992], ["O", 0.7914, 0.1455, 0.8115], ["O", 0.4542, 0.7556, 0.8703], ["O", 0.599, 0.2686, 0.8806], ["O", 0.649, 0.6429, 0.8214], ["O", 0.9832, 0.6764, 0.9398], ["O", 0.8948, 0.2975, 0.1242], ["O", 0.4996, 0.8213, 0.5339], ["Zr", 0.7116, 0.5743, 0.4552], ["Zr", 0.7898, 0.0051, 0.4437], ["O", 0.8668, 0.2444, 0.6058], ["O", 0.9607, 0.4473, 0.7519], ["Zr", 0.6112, 0.2671, 0.3263], ["O", 0.0953, 0.2705, 0.5139], ["O", 0.0227, 0.9675, 0.8625], ["O", 0.5484, 0.5742, 0.5468], ["O", 0.0423, 0.7663, 0.5392], ["O", 0.6474, 0.1777, 0.1568], ["O", 0.1265, 0.116, 0.0626], ["O", 0.2362, 0.3686, 0.2238], ["O", 0.302, 0.0241, 0.5217], ["O", 0.2148, 0.8302, 0.7845], ["O", 0.1259, 0.5388, 0.5232], ["O", 0.4068, 0.8637, 0.3167], ["O", 0.6151, 0.8902, 0.7414], ["O", 0.0746, 0.4299, 0.0163], ["O", 0.4925, 0.1131, 0.3137], ["O", 0.8079, 0.8447, 0.8302], ["O", 0.6315, 0.0707, 0.5437], ["Zr", 0.4355, 0.4085, 0.5962], ["Zr", 0.2065, 0.3935, 0.4167], ["O", 0.835, 0.9535, 0.6236], ["O", 0.7886, 0.1778, 0.3731], ["O", 0.1782, 0.9413, 0.2869], ["O", 0.8963, 0.8449, 0.1797], ["Zr", 0.4047, 0.256, 0.869], ["O", 0.6077, 0.6519, 0.3241], ["Zr", 0.7232, 0.7663, 0.218], ["Zr", 0.3513, 0.5943, 0.88], ["Zr", 0.4696, 0.989, 0.4542], ["Si", 0.8596, 0.396, 0.6606], ["O", 0.5704, 0.8489, 0.1227], ["O", 0.2658, 0.7635, 0.493], ["O", 0.4719, 0.2166, 0.6845], ["O", 0.3254, 0.2769, 0.5015], ["Zr", 0.3825, 0.4657, 0.1437], ["O", 0.6796, 0.9143, 0.3371], ["O", 0.2491, 0.6468, 0.0423], ["Zr", 0.0616, 0.6172, 0.0815], ["Zr", 0.6321, 0.4746, 0.8961], ["O", 0.2869, 0.1039, 0.814]]}, "run_times": ["r²SCAN and HSE06 on the channel in our DFT code, 2 runs (3 to 12 atoms): 8 to 30 s each on 16 vCPUs (AMD EPYC, Intel Xeon).", "melt, quench and vibrations of the glass with PET-MAD, 6 runs (99 atoms): 1,009 to 1,249 s each on 4 vCPUs (Intel Xeon).", "r²SCAN relaxation of the glass in our DFT code, 6 runs (99 atoms): 98 to 351 s each on 16 vCPUs (AMD EPYC, Intel Xeon).", "levels of the glass in our DFT code, once with HSE06 and twice with dielectric-dependent PBE0, 6 runs (99 atoms): 183 to 368 s each on 16 vCPUs (AMD EPYC).", "melt and quench of the film with PET-MAD, 16 runs (123 atoms): 1,449 to 3,021 s each on 4 vCPUs (AMD EPYC).", "relaxation of the sheet on the film with PET-MAD and D3, 16 runs (159 atoms): 525 to 698 s each on 4 vCPUs (AMD EPYC).", "r²SCAN+rVV10 relaxation of the stack in our DFT code, 16 runs (159 atoms): 65 to 202 s each on 16 vCPUs (AMD EPYC, Intel Xeon)."]}